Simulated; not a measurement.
{"formula": "Pd2PtCu2Au2", "space_group": "C2/m", "property": "Bader charges", "method": {"name": "r²SCAN, with Bader's analysis of the density", "program": "our DFT code", "known_error": "In our tests on over 100 crystals, our DFT code's and VASP's mean charges of an element differed by 0.01 e in the median, and by about 0.3 e at most, in perchlorates, where our DFT code's match a calculation with all the electrons."}, "notes": ["A Bader charge is not an oxidation state: in a salt it's usually smaller, and in an alloy it also counts how the atoms share the space.", "Our own script averages the atoms' charges, and gives any maximum of the density on a bond between two like atoms of a non-metal or metalloid to those atoms.", "Electrons between the atoms, as in an electride, count as an atom's unless the density has a maximum there.", "The values leave out spin–orbit coupling."], "structure": {"cell": {"a": 8.769, "b": 3.84, "c": 6.234, "beta": 98.17}, "sites": [["Pd", "4i", 0.2825, 0, 0.8594], ["Pt", "2a", 0, 0, 0], ["Cu", "4i", 0.4303, 0, 0.2753], ["Au", "4i", 0.139, 0, 0.4275]], "relaxed_in": "r²SCAN", "starting_structure": "a calculated one from the Alexandria database"}, "values": {"mean_charges_e": {"Pd": -0.02, "Pt": -0.32, "Cu": 0.38, "Au": -0.2}, "mean_basin_volumes_Å3": {"Pd": 14.8, "Pt": 17.2, "Cu": 11.1, "Au": 17.4}}, "ground_state": {"method": "r²SCAN", "program": "our DFT code", "energy_above_hull_meV_per_atom": 63, "magnetic_order": "none"}, "run_times": {"this_property": ["Our DFT code, r²SCAN single point with Bader charges (7 atoms, 864 k-points): 18 s on 16 vCPUs (AMD EPYC)."]}}